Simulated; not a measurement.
{"film": "amorphous InGaZnO₄ of low density (5.53 g/cm³)", "defect": "an oxygen vacancy", "method": "Plane-wave PAW DFT in VASP 6.6.1, with the potentials In_d, Ga_d_GW, Zn, O and H, at 450 eV, in a periodic amorphous cell of about 72 metal atoms, made self-consistent at the one k-point (¼, ¼, ¼). Each run begins with a rough one in PBEsol, which in a charged cell gives a BRMIX warning, as it starts from neutral atoms. Every run is a single point at a structure that r²SCAN relaxed in our DFT code, in a cell that a learned potential had quenched. A defect's structure is a minimum from a search about one site. It needn't be the lowest there, nor its charge the stable one. The cell has one defect for about 100 O, and a uniform background cancels any charge. Its O are matched to the perfect film's by the least movement, which also names any vacant site, and a distance from the defect is from the nearest of that site and its H. The O K edge is the absorption of X-rays by one O's 1s electron, in the dipole approximation, as the mean of three polarisations. The cell is made self-consistent, without spin, with a whole 1s electron or half of one taken from that O and from the cell, in the meta-GGA r²SCAN or LAK. With that density held, the empty levels are found at four special k-points. A line's energy is its level, plus the cost in total energy of the whole hole in the same functional, plus one constant for each method, which puts crystalline ZnO's highest peak at 537.6 eV, the median of seven published spectra, which span 1.1 eV. Lines are Gaussians, 1 eV wide at half height, and there are no vibrations or excitations of a second electron. Everything is for 528 to 548 eV. The edge is where the cross-section first reaches 0.25 Mb, the mean energy is weighted by it, and a peak is a maximum that stands out by 3% of the highest. An initial-state shift is the depth of r²SCAN's 1s level with no hole, less the mean in the perfect cell. For that, the levels of the half of the atoms that lie furthest from the defect are aligned with the perfect cell's. The O is the hydroxyl's, or at a vacancy the one within 4 Å whose level the vacancy changes most, up or down. It's compared with the O at the same site of the perfect film. A film's spectrum would be the mean over all its O. The initial-state shifts aren't corrected for the charged defect's periodic images or background. In, Ga and Zn count as bonded to O within 2.65, 2.35 and 2.5 Å, and to H within 2.45, 2.2 and 2.25, and H to O within 1.3.", "film's_making": "The film is modelled by 8 cubic, periodic and stoichiometric cells of 168 atoms, with no surface and no hydrogen of their own. A learned potential cooled each from a melt, at 10 K/ps from 1,900 to 700 K, in a swollen box that it then released, which left it less dense, with wider voids. r²SCAN relaxed the cells to zero pressure, though a cube keeps a shear stress of about 1 GPa, and aged them: it put a vacancy (neutral, and +2) or a proton at each O, or a hydride beside each metal atom, relaxed, undid that and relaxed again, and kept any form that was over 0.04 eV lower with no O–O or metal–metal bond. A wider search can still find lower ones. A sputtered or ALD film isn't made so, and its structure may differ.", "known_errors": "At three sites in r²SCAN with a whole hole, a 3×3×3 mesh in place of the four k-points changed the cross-section by 1% on average, and moved the edge and peaks by at most 0.1 eV, though a faint peak can come or go. No larger cell was tried, and no second code has repeated a spectrum.", "lab_check": "Six measured peaks of crystalline β-Ga₂O₃, In₂O₃ and Mg(OH)₂ were compared with our nearest ones. On the scale that we had fixed beforehand, from the highest peaks of ZnO and MgO, r²SCAN's with a whole hole were 1.0 eV off on average, or 30% of the peaks' spacing, which misses our bar of 15%. That matched different peaks of MgO, so after seeing the spectra we set the scale here on ZnO alone. On it the miss is 0.5 eV (15%) with a whole hole in either functional, which is no fresh test. Half a hole does as well on the oxides, but gives no separate first peak in the hydroxide. The heights weren't checked, and we found no measured spectrum of a film like these or of a defect.", "series": "O K edges: oxygen vacancies in amorphous InGaZnO₄ of low density (5.53 g/cm³)", "cell": {"name": "cell 1, site 111", "atoms_with_no_defect": "In24 Ga24 Zn24 O96", "side_Å": 13.11, "film's_density_g/cm³": 5.53}, "charge": "+2", "metals_about_the_vacant_site_in_the_perfect_film": "InGa2", "atoms_within_4_Å_of_the_defect_or_described_below,_by_their_numbers_in_this_cell,_xyz_in_Å": "the vacant site: 0.00 0.00 0.00; In 12: -0.80 0.13 -2.16; O 122: -0.02 1.91 -1.41; Ga 29: 1.23 2.16 -0.12; O 125: 1.01 -1.13 -2.13; O 139: -0.18 -1.91 2.14; Zn 51: 2.62 -0.66 -1.06; O 105: 2.74 1.07 -0.15; O 114: 0.51 2.47 1.57; O 95: -2.67 0.02 -1.35; Ga 35: 1.11 -2.68 0.99; O 154: 2.53 -1.66 0.61; O 94: -2.47 1.40 1.41; O 134: -0.06 -3.15 -0.34; O 127: 1.83 -0.03 2.91; Ga 40: -1.32 2.79 1.68; Zn 54: -3.08 1.70 -0.42; Ga 36: 0.05 -2.88 -2.18; O 112: -1.18 -1.77 -3.21; Ga 41: 0.70 -1.21 3.61", "O": "atom 122", "is": "the most changed O within 4 Å", "neighbours_(and_how_many_O_each_metal_has)": "Ga at 1.82 Å (4 O), Zn at 2.02 Å (5 O), In at 2.08 Å (5 O)", "from_the_defect_Å": 2.38, "in_the_perfect_film": "Ga at 1.85 Å (4 O), Zn at 1.94 Å (5 O), In at 2.13 Å (6 O)", "moved_from_there_Å": 0.3, "initial-state_shift_in_r²SCAN_eV": 0.28, "of_which_the_change_from_the_perfect_film_eV": 0.77, "absorption_in_the_perfect_film": {"cross-section_in_Mb_at_every_0.5_eV_from_528_eV": {"r²SCAN, whole hole": "0.00 0.00 0.00 0.00 0.01 0.03 0.08 0.19 0.33 0.52 0.73 0.85 0.89 0.89 0.87 0.76 0.71 0.72 0.74 0.84 0.85 0.78 0.70 0.58 0.51 0.51 0.49 0.44 0.39 0.33 0.30 0.29 0.29 0.28 0.27 0.29 0.33 0.36 0.35 0.34 0.37", "r²SCAN, half a hole": "0.00 0.00 0.00 0.00 0.02 0.06 0.12 0.20 0.34 0.49 0.58 0.70 0.87 0.97 0.93 0.84 0.80 0.76 0.85 1.02 1.07 1.06 0.93 0.77 0.70 0.66 0.63 0.59 0.49 0.42 0.39 0.38 0.36 0.32 0.32 0.36 0.39 0.39 0.37 0.38 0.39", "LAK, whole hole": "0.00 0.00 0.00 0.00 0.01 0.03 0.09 0.20 0.33 0.54 0.73 0.85 0.92 0.94 0.87 0.74 0.68 0.68 0.70 0.80 0.81 0.75 0.68 0.55 0.47 0.47 0.46 0.41 0.38 0.33 0.30 0.29 0.29 0.28 0.27 0.29 0.32 0.35 0.34 0.35 0.37"}, "peaks_in_eV_(and_Mb)": {"r²SCAN, whole hole": "534.6 (0.89), 537.8 (0.86)", "r²SCAN, half a hole": "534.6 (0.98), 538.2 (1.07)", "LAK, whole hole": "534.4 (0.94), 537.7 (0.82)"}, "edge_eV": {"r²SCAN, whole hole": 531.72, "r²SCAN, half a hole": 531.7, "LAK, whole hole": 531.71}, "mean_energy_eV": {"r²SCAN, whole hole": 538.33, "r²SCAN, half a hole": 538.61, "LAK, whole hole": 538.27}}, "absorption_with_the_defect": {"cross-section_in_Mb_at_every_0.5_eV_from_528_eV": {"r²SCAN, whole hole": "0.00 0.00 0.00 0.00 0.00 0.01 0.07 0.18 0.30 0.43 0.62 0.88 0.96 0.96 0.99 0.95 0.81 0.74 0.81 0.84 0.75 0.69 0.71 0.67 0.56 0.43 0.36 0.35 0.32 0.30 0.28 0.24 0.23 0.24 0.24 0.26 0.29 0.32 0.36 0.38 0.40", "r²SCAN, half a hole": "0.00 0.00 0.00 0.00 0.00 0.03 0.09 0.21 0.32 0.41 0.56 0.66 0.75 0.94 1.08 1.05 0.89 0.89 1.01 1.04 0.99 1.00 1.01 0.93 0.74 0.58 0.51 0.46 0.42 0.38 0.32 0.30 0.30 0.28 0.29 0.31 0.33 0.36 0.38 0.40 0.45", "LAK, whole hole": "0.00 0.00 0.00 0.00 0.00 0.03 0.11 0.20 0.31 0.45 0.68 0.94 0.97 0.91 0.90 0.89 0.79 0.75 0.81 0.80 0.70 0.66 0.66 0.62 0.52 0.41 0.35 0.34 0.30 0.28 0.27 0.24 0.24 0.24 0.24 0.26 0.29 0.32 0.35 0.38 0.41"}, "peaks_in_eV_(and_Mb)": {"r²SCAN, whole hole": "535.0 (0.99), 537.3 (0.84)", "r²SCAN, half a hole": "535.2 (1.09), 537.3 (1.05)", "LAK, whole hole": "533.8 (0.98), 537.2 (0.82)"}, "edge_eV": {"r²SCAN, whole hole": 531.8, "r²SCAN, half a hole": 531.67, "LAK, whole hole": 531.75}, "mean_energy_eV": {"r²SCAN, whole hole": 538.17, "r²SCAN, half a hole": 538.48, "LAK, whole hole": 538.11}}, "change_from_the_perfect_film_eV": {"edge": {"r²SCAN, whole hole": 0.08, "r²SCAN, half a hole": -0.02, "LAK, whole hole": 0.04}, "mean energy": {"r²SCAN, whole hole": -0.16, "r²SCAN, half a hole": -0.13, "LAK, whole hole": -0.17}}, "run_times": ["r²SCAN ground state, with core levels and field gradients, in VASP, 2 runs (167 to 168 atoms): 456 to 1,008 s each on 16 vCPUs (AMD EPYC, Intel Xeon).", "r²SCAN single point with a core hole, and its absorption at that density, in VASP, 2 runs (167 to 168 atoms): 2,398 to 3,346 s each on 16 vCPUs (AMD EPYC, Intel Xeon).", "r²SCAN single point with half a core hole, and its absorption at that density, in VASP, 2 runs (167 to 168 atoms): 2,062 to 2,101 s each on 16 vCPUs (Intel Xeon).", "LAK single point with a core hole, and its absorption at that density, in VASP, 2 runs (167 to 168 atoms): 1,906 to 2,904 s each on 16 vCPUs (AMD EPYC, Intel Xeon).", "LAK ground state, with core levels and field gradients, in VASP, 2 runs (167 to 168 atoms): 863 to 972 s each on 16 vCPUs (AMD EPYC)."]}